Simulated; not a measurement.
{"material": "amorphous SiO₂/largely crystalline HfO₂ with an oxide layer of 50% Hg and 50% Sn", "family": "dipole layers between amorphous silica and largely crystalline hafnia", "design": {"dopant": "Hg", "codopant": "Sn", "share": 50}, "added_cations_1e14_per_cm2": {"Hg": 3.63, "Sn": 3.63}, "method": "Learned potentials made this structure. NEP89 quenched the two films, and PET-MAD relaxed them, and then, with every mass set to 25 u, melted the middle of the stack at 5000 K, held it at 3200 K for 4.5 ps, cooled it to 1400 K in 9 ps and then to 100 K, and relaxed it. r²SCAN at 500 eV (PAW, Γ point, dipole correction) then relaxed it for up to 12 steps, towards 0.12 eV/Å. Atoms tagged 0 stayed where the potentials put them, and those tagged 2 moved as one body. The undoped stacks' and crystalline oxides' values were calculated beforehand in the DFT code, with the same PAW files. A threshold shift is the vacuum step of a blank, which is the same stack with a layer of HfO₂, less this stack's.", "check_against_measurements": "This method missed its check: for six elements, differences between mean shifts were 0.32 V off, where 0.25 was allowed and predicting no change gives 0.44. That supports a large change's direction, and not its size. The other quantities are unchecked. No measured shift was compared for Hg. No measured shift was compared for Sn.", "limits": "There is no silicon channel, gate metal or fixed charge, and the layer was put at the interface by hand. The potentials have no explicit long-range electrostatics. PET-MAD's energies favour large dipoles more than r²SCAN's do, so it probably exaggerates differences between layers. The slab's free faces can set its gap. The melt's height is fixed by an assumed volume for each oxide, which the added thickness mostly repeats.", "note": "This is one small glass. Its step scatters from glass to glass by 0.6 to 1.2 V, depending on the layer, so only the mean of many is a prediction. A state's shares are as the DFT code divides it among the atoms, and another division would give other shares.", "zero_of_the_shifts": "The blank only adds HfO₂ to HfO₂, which should shift nothing, yet its vacuum step lies 0.26 ± 0.05 V from that of the stack with no layer, for an unknown cause. So the zero of these shifts is unsure by about that much, and those from the blank were mostly more negative than the measured ones.", "threshold_shift_of_all_cells_V": {"mean": -0.387, "standard_error": 0.074, "cells": 104, "mean_from_the_stack_with_no_layer": -0.126}, "r2SCAN": {"vacuum_step_hafnia_less_silica_eV": -0.973, "slab_gap_eV": 2.238, "highest_filled_state_shares": {"Si": 0.0, "O": 0.95, "Hf": 0.04, "Hg": 0.0, "Sn": 0.0}, "lowest_empty_state_shares": {"Si": 0.02, "O": 0.54, "Hf": 0.03, "Hg": 0.29, "Sn": 0.12}, "threshold_shift_V": -0.399, "largest_force_left_eV_per_angstrom": 0.197, "dopants": {"Hg": {"effective_coordination_number": 2.58, "oxygen_bond_angstrom": 2.093, "share_of_its_oxygens_on_Si": 0.36, "share_of_its_oxygens_on_Hf": 0.45}, "Sn": {"effective_coordination_number": 4.87, "oxygen_bond_angstrom": 2.033, "share_of_its_oxygens_on_Si": 0.13, "share_of_its_oxygens_on_Hf": 0.67}}, "Si_O_Si_bridges": 45, "oxygens_on_one_Si": 6, "O_O_bonds": 0}, "structure_from_the_learned_potentials": {"cell_angstrom": [10.5, 10.5, 29.0], "elements": "Si Si Si O Si O Si O O O O Si Si Si Si O O Si O Si Si O O Si O Si O O Si O O Si O Si O Si Si O Si Si Si O O O O O O O O Si O O O O Si O O O O O O O O O O O O O O O O O O Hf Hf O O O O O O O O O Hf O O O O O O O O Hf O O O Hf O Hf O O Hf O Hf Hf Hf O O O Hf O O Hf Hf O O Hf O O Hf Hf O O O Hf Hf O O Hf Hf O Hf O O O O Hf Hf O O Hf O O O O Hg Hg O Sn Hg O O O Sn O Sn Hg O O O O O Sn", "tags": "10111100011101110101110110100110100001000111000001010100100100000101011121111211211122212221211122121122112222222211222211212111121121211212122111111111111111111111", "positions_angstrom": [[3.063, 7.105, 10.971], [4.583, 10.281, 6.031], [5.726, 6.031, 10.965], [0.78, 0.361, 11.044], [9.478, 8.594, 12.065], [8.36, 3.904, 9.98], [7.96, 3.932, 8.417], [3.571, 0.845, 5.273], [2.392, 4.998, 7.535], [1.427, 3.966, 12.978], [6.078, 6.87, 9.621], [8.244, 5.937, 12.897], [2.43, 1.911, 5.79], [1.127, 4.139, 14.568], [4.563, 3.189, 10.364], [2.957, 0.521, 9.686], [4.439, 0.126, 7.634], [1.791, 4.415, 11.476], [9.932, 1.533, 7.29], [9.526, 3.783, 11.092], [9.699, 0.782, 11.12], [9.214, 3.386, 18.35], [4.771, 2.489, 8.812], [1.821, 9.948, 10.181], [5.341, 4.582, 10.385], [3.667, 1.329, 8.436], [3.268, 6.529, 9.485], [2.744, 3.464, 5.362], [8.448, 7.494, 6.588], [8.496, 7.543, 12.786], [8.418, 5.487, 14.425], [3.612, 7.319, 6.318], [2.022, 6.048, 11.657], [7.721, 10.218, 5.85], [0.664, 5.128, 5.669], [2.115, 6.365, 8.367], [6.062, 6.389, 8.057], [9.49, 2.272, 11.728], [2.249, 4.91, 5.91], [8.604, 1.15, 8.143], [9.87, 1.815, 5.686], [3.025, 3.608, 10.783], [0.912, 9.224, 9.038], [9.592, 8.066, 10.519], [9.361, 3.34, 5.348], [0.924, 1.578, 5.221], [7.606, 2.42, 7.958], [9.434, 7.773, 7.866], [8.337, 8.736, 5.548], [10.38, 7.95, 9.13], [4.711, 6.505, 7.196], [5.197, 2.263, 11.506], [7.852, 10.403, 7.462], [2.7, 3.774, 15.156], [9.651, 4.77, 6.092], [9.295, 4.494, 7.664], [0.719, 6.554, 9.121], [6.132, 10.405, 5.504], [3.072, 6.178, 5.262], [9.295, 4.971, 12.144], [4.128, 8.732, 5.732], [7.008, 7.414, 7.282], [8.808, 6.131, 5.758], [6.715, 4.896, 8.046], [2.352, 7.602, 7.328], [5.636, 10.174, 18.511], [8.712, 0.802, 5.106], [2.601, 8.687, 10.971], [2.51, 1.845, 7.417], [9.022, 0.804, 9.645], [6.831, 5.787, 12.097], [0.527, 4.043, 10.528], [8.67, 1.675, 23.82], [2.777, 6.707, 19.848], [1.12, 9.984, 17.575], [2.082, 4.819, 20.058], [10.149, 1.763, 20.247], [8.639, 3.426, 21.866], [5.256, 9.338, 15.914], [1.594, 10.239, 19.453], [0.985, 8.661, 23.894], [9.806, 5.052, 20.242], [7.906, 8.664, 18.947], [5.908, 6.304, 14.661], [4.794, 5.163, 22.35], [8.673, 8.667, 23.83], [8.637, 10.414, 21.874], [9.911, 8.698, 20.33], [5.914, 3.417, 22.054], [3.424, 1.668, 23.832], [8.642, 6.925, 21.864], [1.525, 8.116, 16.505], [0.669, 6.92, 22.065], [3.784, 3.504, 19.738], [7.608, 8.285, 15.444], [0.9, 6.988, 18.916], [3.425, 8.658, 23.82], [7.383, 6.916, 23.446], [6.025, 3.487, 19.116], [10.05, 5.171, 22.351], [3.699, 6.772, 18.009], [7.597, 1.483, 19.607], [7.378, 3.421, 23.446], [3.39, 6.897, 21.872], [5.616, 5.508, 18.313], [3.589, 10.293, 19.618], [10.05, 8.666, 22.363], [3.384, 10.42, 21.875], [3.385, 3.408, 21.866], [3.423, 5.154, 23.826], [10.05, 1.669, 22.358], [0.983, 1.669, 23.888], [0.98, 5.169, 23.884], [7.381, 10.418, 23.454], [9.084, 0.046, 19.706], [3.919, 4.258, 17.87], [0.662, 3.419, 22.068], [2.134, 10.415, 23.464], [6.234, 8.664, 23.878], [0.663, 10.416, 22.08], [9.063, 7.018, 19.513], [2.646, 2.724, 16.965], [6.229, 5.168, 23.876], [4.37, 1.824, 17.128], [8.67, 5.175, 23.817], [6.046, 1.584, 18.164], [7.972, 3.644, 19.813], [4.551, 1.591, 20.153], [1.462, 1.144, 16.622], [2.133, 6.911, 23.457], [7.0, 9.261, 17.275], [4.044, 8.492, 20.222], [4.793, 1.668, 22.356], [6.222, 7.268, 17.387], [6.231, 1.674, 23.879], [2.217, 2.432, 18.992], [9.652, 10.29, 17.814], [4.801, 8.662, 22.354], [0.524, 3.566, 19.355], [5.909, 10.418, 22.07], [7.379, 0.891, 16.786], [2.134, 3.415, 23.455], [5.915, 6.913, 22.055], [7.408, 5.662, 19.454], [0.355, 8.737, 12.832], [4.488, 6.826, 11.706], [9.101, 2.074, 16.19], [4.33, 5.038, 14.896], [9.229, 6.562, 17.351], [7.596, 6.266, 16.04], [5.527, 0.418, 12.045], [0.052, 3.089, 15.082], [0.924, 5.705, 15.044], [5.907, 9.07, 12.564], [3.715, 8.216, 16.65], [4.564, 5.404, 20.21], [5.834, 8.278, 14.316], [1.833, 7.985, 13.876], [3.206, 9.766, 17.676], [3.67, 7.623, 14.706], [8.902, 10.141, 11.972], [6.637, 4.69, 16.78], [1.109, 4.321, 17.518], [0.71, 6.245, 17.002]]}, "structure_after_r2SCAN": {"cell_angstrom": [10.5, 10.5, 29.0], "elements": "Si Si Si O Si O Si O O O O Si Si Si Si O O Si O Si Si O O Si O Si O O Si O O Si O Si O Si Si O Si Si Si O O O O O O O O Si O O O O Si O O O O O O O O O O O O O O O O O O Hf Hf O O O O O O O O O Hf O O O O O O O O Hf O O O Hf O Hf O O Hf O Hf Hf Hf O O O Hf O O Hf Hf O O Hf O O Hf Hf O O O Hf Hf O O Hf Hf O Hf O O O O Hf Hf O O Hf O O O O Hg Hg O Sn Hg O O O Sn O Sn Hg O O O O O Sn", "tags": "10111100011101110101110110100110100001000111000001010100100100000101011121111211211122212221211122121122112222222211222211212111121121211212122111111111111111111111", "positions_angstrom": [[3.04, 7.103, 10.98], [4.583, 10.281, 6.031], [5.707, 6.039, 10.962], [0.774, 0.37, 11.034], [9.486, 8.58, 12.069], [8.366, 3.913, 9.979], [7.96, 3.932, 8.417], [3.571, 0.845, 5.273], [2.392, 4.998, 7.535], [1.441, 3.977, 13.021], [6.052, 6.875, 9.613], [8.224, 5.935, 12.911], [2.43, 1.911, 5.79], [1.083, 4.127, 14.607], [4.555, 3.183, 10.372], [2.95, 0.515, 9.674], [4.439, 0.126, 7.634], [1.784, 4.409, 11.508], [9.932, 1.533, 7.29], [9.512, 3.777, 11.111], [9.688, 0.775, 11.119], [8.935, 3.413, 18.417], [4.771, 2.489, 8.812], [1.814, 9.947, 10.184], [5.339, 4.574, 10.406], [3.667, 1.329, 8.436], [3.256, 6.528, 9.492], [2.744, 3.464, 5.362], [8.448, 7.494, 6.588], [8.553, 7.528, 12.849], [8.307, 5.452, 14.438], [3.612, 7.319, 6.318], [2.0, 6.046, 11.662], [7.721, 10.218, 5.85], [0.664, 5.128, 5.669], [2.115, 6.365, 8.367], [6.062, 6.389, 8.057], [9.468, 2.261, 11.73], [2.249, 4.91, 5.91], [8.604, 1.15, 8.143], [9.87, 1.815, 5.686], [3.024, 3.609, 10.811], [0.9, 9.216, 9.046], [9.575, 8.037, 10.525], [9.361, 3.34, 5.348], [0.924, 1.578, 5.221], [7.606, 2.42, 7.958], [9.434, 7.773, 7.866], [8.337, 8.736, 5.548], [10.374, 7.94, 9.138], [4.711, 6.505, 7.196], [5.188, 2.23, 11.489], [7.852, 10.403, 7.462], [2.631, 3.751, 15.24], [9.651, 4.77, 6.092], [9.295, 4.494, 7.664], [0.715, 6.547, 9.115], [6.132, 10.405, 5.504], [3.072, 6.178, 5.262], [9.275, 4.95, 12.18], [4.128, 8.732, 5.732], [7.008, 7.414, 7.282], [8.808, 6.131, 5.758], [6.715, 4.896, 8.046], [2.352, 7.602, 7.328], [5.361, 10.184, 18.66], [8.712, 0.802, 5.106], [2.592, 8.688, 10.97], [2.51, 1.845, 7.417], [9.018, 0.796, 9.642], [6.846, 5.836, 12.059], [0.519, 4.031, 10.564], [8.37, 1.725, 23.912], [2.404, 6.766, 19.976], [0.922, 9.934, 17.634], [1.784, 4.858, 20.157], [9.916, 1.814, 20.338], [8.339, 3.476, 21.957], [4.962, 9.468, 15.843], [1.354, 10.192, 19.525], [0.685, 8.711, 23.985], [9.494, 5.066, 20.317], [7.751, 8.613, 18.698], [5.789, 6.268, 14.573], [4.494, 5.213, 22.442], [8.373, 8.717, 23.921], [8.337, 10.464, 21.965], [9.536, 8.774, 20.396], [5.614, 3.466, 22.145], [3.124, 1.718, 23.924], [8.342, 6.975, 21.956], [1.23, 8.121, 16.545], [0.369, 6.97, 22.156], [3.507, 3.546, 19.831], [7.307, 8.231, 15.554], [0.509, 7.02, 18.999], [3.125, 8.708, 23.912], [7.083, 6.966, 23.538], [5.772, 3.561, 19.183], [9.75, 5.221, 22.443], [3.157, 6.713, 18.123], [7.353, 1.569, 19.754], [7.078, 3.471, 23.538], [3.09, 6.947, 21.964], [5.274, 5.584, 18.397], [3.337, 10.313, 19.707], [9.75, 8.716, 22.455], [3.084, 10.47, 21.967], [3.085, 3.458, 21.958], [3.123, 5.204, 23.918], [9.75, 1.719, 22.45], [0.683, 1.719, 23.98], [0.68, 5.219, 23.976], [7.081, 10.468, 23.546], [8.854, 0.161, 19.781], [3.673, 4.272, 17.956], [0.362, 3.469, 22.159], [1.834, 10.464, 23.555], [5.934, 8.714, 23.969], [0.363, 10.466, 22.172], [8.821, 7.062, 19.509], [2.425, 2.708, 17.043], [5.929, 5.217, 23.967], [4.135, 1.826, 17.26], [8.37, 5.225, 23.908], [5.791, 1.605, 18.335], [7.698, 3.735, 19.898], [4.297, 1.64, 20.244], [1.301, 1.098, 16.69], [1.833, 6.961, 23.548], [6.635, 9.371, 17.265], [3.762, 8.51, 20.304], [4.493, 1.718, 22.448], [5.508, 7.432, 17.418], [5.931, 1.724, 23.971], [1.953, 2.466, 19.076], [9.517, 10.603, 17.909], [4.501, 8.712, 22.445], [0.272, 3.613, 19.441], [5.609, 10.468, 22.161], [7.085, 0.866, 16.97], [1.834, 3.465, 23.546], [5.615, 6.963, 22.147], [7.124, 5.754, 19.447], [0.389, 8.735, 12.792], [4.466, 6.82, 11.711], [9.222, 2.048, 16.529], [4.235, 5.007, 14.954], [9.021, 6.476, 17.333], [7.444, 6.244, 16.009], [5.427, 0.392, 12.098], [0.051, 3.04, 15.117], [0.844, 5.679, 15.102], [5.793, 9.057, 12.663], [3.637, 8.171, 16.832], [4.263, 5.458, 20.293], [5.524, 8.235, 14.385], [1.706, 7.909, 13.992], [2.986, 9.727, 17.758], [3.496, 7.5, 14.905], [8.909, 10.124, 11.969], [6.321, 4.865, 16.827], [0.864, 4.332, 17.599], [0.54, 6.252, 17.056]]}, "run_times": ["melt and quench of 2 cells with the learned potential PET-MAD, 64 runs (164 atoms): 2,399 to 5,592 s each on 4 vCPUs (AMD EPYC, Intel Xeon).", "r²SCAN relaxation, 123 runs (164 atoms): 128 to 1,615 s each on 16 vCPUs (AMD EPYC, Intel Xeon).", "HSE06 single point, 4 runs (164 atoms): 412 to 1,012 s each on 16 vCPUs (AMD EPYC, Intel Xeon)."]}